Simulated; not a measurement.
{"formula": "Ag2HgSeCl2", "space_group": "Cmc2_1", "property": "electric field gradients and quadrupole couplings", "method": {"name": "r²SCAN+rVV10", "program": "dft", "known_error": "These runs use's own PAW data, which differ from the ground state's."}, "notes": ["The gradients are for atoms at rest. Vzz is the tensor's principal value of largest size. A coupling is the size of eQVzz/h, for the isotope's tabulated quadrupole moment Q (Stone, IAEA, INDC(NDS)-0833, 2021).", "Spin–orbit coupling is left out, which can move the gradients at and beside Hg. In our tests it moved some heavy elements' by next to nothing, and Bi's in Bi₂Se₃ by over half.", "We haven't compared a gradient at Hg with measurement, so the known error doesn't cover it.", "The remaining notes are on the crystal's structure and ground state.", "r²SCAN+rVV10 puts Cu's and Ag's filled d levels too high, so such a compound's gap is typically 1 to 2 eV too narrow, and can close."], "caution": "The crystal's structure or ground state is in some doubt; see the notes after the results.", "structure": {"cell": {"a": 14.876, "b": 6.033, "c": 6.386}, "sites": [["Ag", "8b", 0.1678, 0.1138, 0], ["Hg", "4a", 0, 0.4872, 0.3944], ["Se", "4a", 0, 0.1812, 0.1319], ["Cl", "8b", 0.1714, 0.306, 0.6265]], "relaxed_in": "r²SCAN+rVV10", "starting_structure": "a calculated one, made by putting other elements into a structure from the Materials Project or the Crystallography Open Database and relaxing it with the learned potential PET-OMat"}, "values": {"sites": {"Ag": {"Vzz_1e21_V_per_m2": 7.93, "asymmetry": 0.28}, "Hg": {"Vzz_1e21_V_per_m2": -57.3, "asymmetry": 0.2, "Vzz_axis": "towards a neighbouring Se", "isotope": "201Hg", "quadrupole_coupling_size_MHz": 536, "highest_NQR_line_MHz": 270}, "Se": {"Vzz_1e21_V_per_m2": -23.7, "asymmetry": 0.25}, "Cl": {"Vzz_1e21_V_per_m2": 2.92, "asymmetry": 0.72, "isotope": "35Cl", "quadrupole_coupling_size_MHz": 5.76, "highest_NQR_line_MHz": 3.12}}}, "ground_state": {"method": "r²SCAN+rVV10", "program": "dft", "energy_above_hull_meV_per_atom": 29, "magnetic_order": "none"}, "notes_on_the_results": {"notes": ["The remaining notes are on the crystal's structure and ground state.", "The crystal's relaxation moved far from the starting structure."]}, "run_times": {"this_property": ["r²SCAN+rVV10 single point with electric field gradients (12 atoms, 144 k-points): 72 s on 4 vCPUs (Intel Xeon)."]}}